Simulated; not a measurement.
{"formula": "Nb4RuIr3", "space_group": "Pmmm", "property": "Mössbauer parameters", "of": {"nucleus": "193Ir"}, "method": {"name": "r²SCAN", "program": "dft", "known_error": "These runs use's own PAW data, which differ from the ground state's."}, "notes": ["Spin–orbit coupling is left out, which can move the gradients at and beside Ir. In our tests it moved some heavy elements' by next to nothing, and Bi's in Bi₂Se₃ by over half."], "caution": "Some of these results are doubtful; see the notes after them.", "structure": {"cell": {"a": 3.801, "b": 4.082, "c": 8.165}, "sites": [["Nb", "1a", 0, 0, 0], ["Nb", "1c", 0, 0, 0.5], ["Nb", "2r", 0, 0.5, 0.2493], ["Ru", "1f", 0.5, 0.5, 0], ["Ir", "1h", 0.5, 0.5, 0.5], ["Ir", "2s", 0.5, 0, 0.2524]], "relaxed_in": "r²SCAN", "starting_structure": "a calculated one from the Alexandria database"}, "values": {"sites": {"Ir1": {"isomer_shift_mm_per_s": 1.18, "quadrupole_splitting_mm_per_s": 1.09, "Vzz_1e21_V_per_m2": 7.06, "asymmetry": 0.0, "Vzz_axis": "along a"}, "Ir2": {"isomer_shift_mm_per_s": 1.29, "quadrupole_splitting_mm_per_s": 1.42, "Vzz_1e21_V_per_m2": 9.23, "asymmetry": 0.02, "Vzz_axis": "along a"}}, "mean_isomer_shift_mm_per_s": 1.25}, "ground_state": {"method": "r²SCAN", "program": "dft", "energy_above_hull_meV_per_atom": 60, "magnetic_order": "none"}, "notes_on_the_results": {"notes": ["The parameters are for atoms at rest. Velocities are for the γ ray of 73 keV. The splitting has the sign of eQVzz, for the ground level's tabulated quadrupole moment Q of +751 mb (Stone, IAEA, INDC(NDS)-0833, 2021). A site's number counts its element's sites in the structure's order.", "At Ir1, a coarser mesh of k-points changes the quadrupole splitting by 0.08 mm/s.", "By Löwdin's projections in the DFT code, Ir1's d orbitals hold 7.91 electrons, and dxy + dx²−y² − (dxz + dyz)/2 − dz² is 0.00, with z along the axis of Vzz; Ir2's d orbitals hold 7.91 electrons, and dxy + dx²−y² − (dxz + dyz)/2 − dz² is 0.00, with z along the axis of Vzz. These counts move charge from anions to cations, so they compare only between sites with like neighbours, and to about 0.03 electron. A positive imbalance makes Vzz more positive, but uneven p orbitals, which aren't counted, often outweigh it.", "The isomer shift is against Ir metal, from the density at the nucleus by a straight line that is fitted to the measured shifts of 7 sites. So few sites make the known error itself unsure, and five of them are complex ions, which we calculated in salts of our own choice."]}, "run_times": {"this_property": ["r²SCAN single point with electric field gradients (8 atoms, 2,940 k-points): 78 s on 4 vCPUs (Intel Xeon).", "r²SCAN single point with electric field gradients on a coarser k-mesh as a check (8 atoms, 1,440 k-points): 29 s on 4 vCPUs (AMD EPYC).", "r²SCAN single point (8 atoms, 700 k-points): 26 s on 4 vCPUs (AMD EPYC).", "Together these used 8.9 vCPU-minutes."]}}